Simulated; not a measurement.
{"material": "amorphous Al₀.₇Nb₀.₃O₁.₈ on monolayer WS₂", "family": "amorphous insulators on monolayer channels", "design": {"channel": "WS2", "host": "Al", "guest": "Nb", "share": 0.3, "nitrogen": 0}, "what": "one periodic stack of amorphous Al₀.₇Nb₀.₃O₁.₈ and monolayer WS₂, with two interfaces", "formula": "Al31Nb13W12H8O83S24", "method": "A stack is periodic, with one perfect trigonal prismatic sheet of 12 formula units between the two faces of a film of the insulator. The film was melted and quenched alone by the learned potential PET-MAD, with every mass set to 25 u, and four hydrogens on each face, which extra anions balance (two H₂O in an oxide). Restraints kept it within 21 Å, the anions apart, and each hydrogen on an anion near its face. That potential, with D3's dispersion, laid the sheet on the film and set the stack's height. Then r²SCAN+rVV10 relaxed its atoms for up to about eight steps at Γ, and r²SCAN at one other k-point lined up the sheet and the film's middle by the potentials at their atoms. The insulator's edges are medians over 6 cells of the glass alone, which PET-MAD quenched and r²SCAN relaxed. They are from PBE0 with 1/ε∞ of exact exchange, in one snapshot of PET-MAD's zero-point and 300 K vibrations. The sheet is cut from the 2H crystal, as r²SCAN+rVV10 relaxes that. Its edges are the free sheet's in HSE06, each moved as spin–orbit coupling moves r²SCAN's. The code is our DFT code, but for the crystal, the spin–orbit shifts and the glass's ε∞, which are VASP's.", "check_against_measurements": {"summary": "This method failed its check, against 20 barriers for holes by photoemission on MoS₂ and WS₂ of one or more layers. A change of insulator was 1.31 eV off (root mean square), where 0.5 was allowed and predicting no change gives 1.28. The values were 1.0 eV off, and the worst, one each of TiO₂ and ZnO, 2.5 eV. Three changes of channel on silica were 0.95 eV off, against 0.57. Six conduction edges by internal photoemission were from 0.4 eV too low to 1.4 eV too high. These figures are from before hydrogen was tethered to the anions in the melt. The channel's gap, which the barrier for electrons subtracts, is unchecked, as are the density, the permittivity and the bonds.", "properties": {}}, "caveats": ["The barriers rest on the dipoles of the film's faces, which the potential and the assumed amount of hydrogen set, and the standard errors leave that out. The potential feels no long-range field, and nothing keeps a film unpolarised. So a stack's barriers are for the film's middle, between faces whose own can differ by 2 eV. An insulator that is grown on a sheet may meet it quite differently, and its screening of the sheet's gap isn't included.", "A stack has a gap if r²SCAN gives it over 0.3 eV at its one k-point. The others are averaged in, and the mean is unsound if they are the majority.", "By our own rule, a cell is partly crystallised if its cations' strongest Bragg peak is over half a perfect crystal's. Glassy ones have 0.15 to 0.4 of it, and some lie between.", "The hybrid's gaps of these glasses can miss those of real films by about 2 eV either way. Silica's is 9.9 eV against a measured 8.9 (Afanas'ev and Stesmans, 2000).", "The quick quench leaves defects in some films, such as molecules of water, or silicon with under four anions."], "against_photoemission": "This very pair wasn't compared. In the check's Al₂O₃ on monolayer WS₂, the barrier for holes is 0.32 eV above one group's measured value. This design may miss by another amount.", "this_stack": {"electron_barrier_ev": 1.153, "hole_barrier_ev": 2.749, "r2scan_gap_at_one_k_point_ev": 2.188}, "mean_of_all_stacks": {"electron_barrier_ev": 0.764, "hole_barrier_ev": 3.139, "percent_with_a_gap": 100.0}, "partly_crystallised": false, "strongest_bragg_peak_of_the_cations": 0.182, "closest_pair_across_without_hydrogen": {"atoms": "S–O", "angstrom": 3.01}, "hydrogens_on_no_anion": 0, "quench_ps": 13.8, "structure_from_learned_potential": {"lattice_angstrom": [[10.97, 0.0, 0.0], [-5.485, 9.5, 0.0], [0.0, 0.0, 26.888]], "sites_fractional": [["W", 0.1836, 0.6632, 0.0598], ["S", 0.8506, 0.3309, 0.0008], ["S", 0.8485, 0.3287, 0.1168], ["W", 0.3502, 0.9962, 0.0586], ["S", 0.0178, 0.6636, 0.0023], ["S", 0.0161, 0.6634, 0.1176], ["W", 0.1831, 0.1628, 0.0588], ["S", 0.8505, 0.8291, 0.0008], ["S", 0.8497, 0.8297, 0.1172], ["W", 0.3505, 0.4966, 0.0588], ["S", 0.0164, 0.163, 0.0009], ["S", 0.0165, 0.1625, 0.117], ["W", 0.5165, 0.8289, 0.0588], ["S", 0.1822, 0.4964, 0.0015], ["S", 0.183, 0.4956, 0.1171], ["W", 0.5172, 0.3297, 0.0583], ["S", 0.1828, 0.996, 0.0009], ["S", 0.1846, 0.9975, 0.117], ["W", 0.6834, 0.6632, 0.059], ["S", 0.3498, 0.3295, 0.0006], ["S", 0.3506, 0.3296, 0.1164], ["W", 0.8495, 0.9955, 0.0589], ["S", 0.5169, 0.6626, 0.0006], ["S", 0.5169, 0.6629, 0.117], ["W", 0.6836, 0.1621, 0.058], ["S", 0.3487, 0.8285, 0.001], ["S", 0.3508, 0.831, 0.1171], ["W", 0.8497, 0.4965, 0.0593], ["S", 0.5163, 0.1627, 0.0], ["S", 0.5185, 0.1628, 0.1152], ["W", 0.0165, 0.8302, 0.0594], ["S", 0.6845, 0.4973, 0.0006], ["S", 0.6823, 0.4959, 0.117], ["W", 0.0158, 0.3288, 0.0592], ["S", 0.6831, 0.9949, 0.0004], ["S", 0.683, 0.9965, 0.1167], ["O", 0.3602, 0.9498, 0.6652], ["Al", 0.5652, 0.3216, 0.3715], ["Al", 0.261, 0.7542, 0.6635], ["Nb", 0.3104, 0.7454, 0.5454], ["O", 0.7054, 0.4464, 0.2456], ["Al", 0.7877, 0.6027, 0.4976], ["O", 0.88, 0.7039, 0.7204], ["O", 0.678, 0.0997, 0.7065], ["O", 0.4658, 0.702, 0.5289], ["O", 0.1622, 0.2889, 0.5902], ["Nb", 0.9203, 0.0401, 0.4624], ["O", 0.0435, 0.5167, 0.8979], ["O", 0.7088, 0.1237, 0.3516], ["O", 0.9593, 0.2182, 0.7106], ["O", 0.2306, 0.6917, 0.4835], ["O", 0.7642, 0.4158, 0.3473], ["O", 0.7169, 0.4185, 0.5135], ["O", 0.2258, 0.0087, 0.7413], ["Nb", 0.6083, 0.5589, 0.8047], ["O", 0.6628, 0.6589, 0.5082], ["O", 0.6678, 0.0412, 0.6179], ["O", 0.1231, 0.1069, 0.6797], ["Nb", 0.002, 0.1328, 0.3374], ["O", 0.6436, 0.854, 0.3181], ["Al", 0.5795, 0.2732, 0.2518], ["O", 0.661, 0.7556, 0.6095], ["Al", 0.8143, 0.8963, 0.6269], ["O", 0.7549, 0.7633, 0.231], ["O", 0.2736, 0.951, 0.4622], ["Al", 0.3195, 0.1337, 0.3265], ["O", 0.6215, 0.7189, 0.7575], ["Al", 0.6765, 0.4393, 0.58], ["Al", 0.1367, 0.0345, 0.7926], ["O", 0.2718, 0.1393, 0.6068], ["O", 0.9988, 0.3054, 0.3566], ["O", 0.8394, 0.2366, 0.4461], ["Al", 0.7238, 0.277, 0.4815], ["O", 0.606, 0.7454, 0.413], ["O", 0.2927, 0.705, 0.8207], ["O", 0.1215, 0.8836, 0.8241], ["O", 0.0535, 0.699, 0.641], ["Nb", 0.9889, 0.3017, 0.5663], ["O", 0.2341, 0.4988, 0.7091], ["O", 0.0505, 0.4603, 0.5304], ["O", 0.1867, 0.1753, 0.3228], ["O", 0.9107, 0.0882, 0.6197], ["Al", 0.1348, 0.5445, 0.8379], ["O", 0.5088, 0.4531, 0.5794], ["O", 0.0136, 0.1921, 0.5098], ["Al", 0.8135, 0.1613, 0.6617], ["O", 0.1747, 0.7236, 0.7226], ["O", 0.769, 0.6036, 0.4284], ["Al", 0.9397, 0.6326, 0.4195], ["O", 0.4213, 0.9405, 0.7657], ["Al", 0.8141, 0.8096, 0.7495], ["O", 0.8424, 0.0058, 0.3926], ["O", 0.9641, 0.9791, 0.7707], ["Al", 0.1115, 0.5152, 0.4647], ["O", 0.6626, 0.1619, 0.2615], ["O", 0.9108, 0.3249, 0.626], ["O", 0.4948, 0.5161, 0.6821], ["O", 0.9386, 0.9126, 0.3141], ["O", 0.5574, 0.1215, 0.4964], ["Nb", 0.2379, 0.8128, 0.7837], ["O", 0.9215, 0.6597, 0.8977], ["Al", 0.9964, 0.7605, 0.588], ["O", 0.9738, 0.6863, 0.4824], ["O", 0.2139, 0.4438, 0.4537], ["Al", 0.7504, 0.8, 0.2932], ["Nb", 0.8355, 0.295, 0.3803], ["O", 0.2414, 0.463, 0.8708], ["O", 0.6298, 0.4424, 0.7592], ["O", 0.9277, 0.1304, 0.2804], ["Al", 0.5114, 0.9639, 0.7085], ["Al", 0.6536, 0.9253, 0.3756], ["Al", 0.788, 0.5377, 0.2981], ["O", 0.0895, 0.1576, 0.4214], ["O", 0.824, 0.9107, 0.6935], ["O", 0.944, 0.4598, 0.7214], ["Al", 0.9729, 0.0681, 0.7149], ["O", 0.7255, 0.4716, 0.655], ["Al", 0.0864, 0.1057, 0.6138], ["Al", 0.9605, 0.7164, 0.8362], ["O", 0.81, 0.7145, 0.8102], ["Nb", 0.6025, 0.1074, 0.5694], ["O", 0.3066, 0.2664, 0.5059], ["O", 0.0497, 0.7811, 0.3848], ["Al", 0.5685, 0.6369, 0.5644], ["O", 0.21, 0.2038, 0.8121], ["O", 0.1495, 0.8223, 0.5527], ["O", 0.9972, 0.9336, 0.4865], ["O", 0.7887, 0.2206, 0.5394], ["O", 0.1032, 0.4024, 0.7954], ["O", 0.5128, 0.4407, 0.384], ["Nb", 0.0519, 0.8298, 0.3193], ["Nb", 0.9105, 0.5803, 0.6858], ["Al", 0.1953, 0.2847, 0.4658], ["O", 0.983, 0.5006, 0.4205], ["O", 0.2364, 0.9577, 0.3047], ["Al", 0.6413, 0.6123, 0.3883], ["Nb", 0.4273, 0.6061, 0.7197], ["Al", 0.2426, 0.3711, 0.8159], ["O", 0.6347, 0.2654, 0.4215], ["O", 0.7319, 0.6495, 0.3283], ["O", 0.97, 0.6609, 0.2865], ["Al", 0.3313, 0.2997, 0.5677], ["O", 0.8276, 0.6197, 0.5708], ["O", 0.3904, 0.1411, 0.3872], ["Al", 0.0569, 0.3921, 0.732], ["Al", 0.1107, 0.8609, 0.4922], ["O", 0.979, 0.908, 0.6055], ["Al", 0.6034, 0.7638, 0.4777], ["O", 0.4296, 0.931, 0.5592], ["O", 0.4363, 0.7762, 0.6926], ["O", 0.5665, 0.4996, 0.8655], ["O", 0.5118, 0.9378, 0.4097], ["O", 0.4957, 0.2495, 0.3094], ["O", 0.0378, 0.624, 0.8123], ["O", 0.4428, 0.1867, 0.2101], ["O", 0.5857, 0.2534, 0.5952], ["Nb", 0.4498, 0.0529, 0.4349], ["Al", 0.5804, 0.4191, 0.6962], ["O", 0.4524, 0.2427, 0.6922], ["O", 0.2602, 0.6656, 0.609], ["Nb", 0.2954, 0.0842, 0.6769], ["O", 0.4016, 0.4975, 0.7837], ["O", 0.7326, 0.9398, 0.4878], ["H", 0.723, 0.6677, 0.2212], ["H", 0.7469, 0.1726, 0.2458], ["H", 0.6716, 0.1348, 0.2975], ["H", 0.3955, 0.2338, 0.1977], ["H", 0.987, 0.5677, 0.904], ["H", 0.3245, 0.5151, 0.8907], ["H", 0.0791, 0.4983, 0.9283], ["H", 0.8332, 0.634, 0.9134]]}, "structure_after_r2scan": {"lattice_angstrom": [[10.97, 0.0, 0.0], [-5.485, 9.5, 0.0], [0.0, 0.0, 26.888]], "sites_fractional": [["W", 0.2491, 0.6802, 0.0619], ["S", 0.9161, 0.347, 0.0032], ["S", 0.9152, 0.3461, 0.1197], ["W", 0.4156, 0.0133, 0.0616], ["S", 0.0831, 0.6802, 0.0036], ["S", 0.082, 0.6803, 0.1201], ["W", 0.2487, 0.1796, 0.0613], ["S", 0.9152, 0.8465, 0.003], ["S", 0.9154, 0.8465, 0.12], ["W", 0.4158, 0.5134, 0.0613], ["S", 0.0821, 0.1797, 0.0031], ["S", 0.0822, 0.1796, 0.1199], ["W", 0.5821, 0.8464, 0.0617], ["S", 0.2491, 0.5136, 0.0032], ["S", 0.2491, 0.513, 0.1199], ["W", 0.5823, 0.3463, 0.0615], ["S", 0.2488, 0.013, 0.0029], ["S", 0.248, 0.0122, 0.1195], ["W", 0.7488, 0.6801, 0.0616], ["S", 0.4156, 0.3464, 0.003], ["S", 0.4158, 0.3472, 0.1195], ["W", 0.9154, 0.013, 0.0615], ["S", 0.5823, 0.6802, 0.0031], ["S", 0.5821, 0.6796, 0.12], ["W", 0.7487, 0.1794, 0.0611], ["S", 0.4154, 0.8464, 0.0033], ["S", 0.4158, 0.847, 0.1201], ["W", 0.9157, 0.5136, 0.0616], ["S", 0.5818, 0.1797, 0.0029], ["S", 0.5833, 0.1798, 0.1196], ["W", 0.0817, 0.8465, 0.0613], ["S", 0.7486, 0.5133, 0.0033], ["S", 0.7489, 0.5134, 0.1199], ["W", 0.0825, 0.3463, 0.0616], ["S", 0.7486, 0.0124, 0.003], ["S", 0.7488, 0.0134, 0.1199], ["O", 0.366, 0.9619, 0.6641], ["Al", 0.5313, 0.307, 0.3735], ["Al", 0.282, 0.7669, 0.6645], ["Nb", 0.2817, 0.7423, 0.5449], ["O", 0.676, 0.4305, 0.2455], ["Al", 0.7577, 0.5938, 0.4967], ["O", 0.8661, 0.7011, 0.7191], ["O", 0.6758, 0.119, 0.7087], ["O", 0.4412, 0.7011, 0.5277], ["O", 0.1471, 0.2865, 0.5866], ["Nb", 0.9112, 0.0416, 0.463], ["O", 0.0452, 0.5204, 0.895], ["O", 0.6823, 0.1133, 0.354], ["O", 0.9553, 0.2207, 0.71], ["O", 0.2087, 0.6864, 0.4816], ["O", 0.7278, 0.401, 0.3483], ["O", 0.6878, 0.4106, 0.5133], ["O", 0.218, 0.0109, 0.7361], ["Nb", 0.6063, 0.5568, 0.805], ["O", 0.6324, 0.6503, 0.5054], ["O", 0.6536, 0.0455, 0.6205], ["O", 0.1081, 0.0995, 0.6749], ["Nb", 0.972, 0.1197, 0.3369], ["O", 0.621, 0.8489, 0.3184], ["Al", 0.5472, 0.2597, 0.2523], ["O", 0.6406, 0.76, 0.6064], ["Al", 0.794, 0.897, 0.626], ["O", 0.7444, 0.7489, 0.2356], ["O", 0.2566, 0.9439, 0.4633], ["Al", 0.2918, 0.1175, 0.3257], ["O", 0.6165, 0.723, 0.7623], ["Al", 0.6504, 0.4352, 0.5798], ["Al", 0.1313, 0.0349, 0.7884], ["O", 0.2534, 0.134, 0.6009], ["O", 0.9691, 0.2942, 0.3554], ["O", 0.8185, 0.236, 0.447], ["Al", 0.6993, 0.2703, 0.4832], ["O", 0.5793, 0.7335, 0.412], ["O", 0.2922, 0.6927, 0.8074], ["O", 0.1178, 0.8846, 0.8196], ["O", 0.0092, 0.6796, 0.6356], ["Nb", 0.9704, 0.2977, 0.5654], ["O", 0.2317, 0.5074, 0.7106], ["O", 0.0418, 0.451, 0.5248], ["O", 0.1572, 0.1564, 0.3254], ["O", 0.8964, 0.0902, 0.6228], ["Al", 0.1367, 0.5449, 0.8355], ["O", 0.4848, 0.4516, 0.5787], ["O", 0.9567, 0.1564, 0.5201], ["Al", 0.8059, 0.1703, 0.6625], ["O", 0.1695, 0.7344, 0.7163], ["O", 0.7394, 0.5862, 0.4271], ["Al", 0.9143, 0.6233, 0.4189], ["O", 0.4139, 0.9487, 0.7664], ["Al", 0.807, 0.8094, 0.7493], ["O", 0.8253, 0.0025, 0.3928], ["O", 0.9581, 0.9801, 0.7674], ["Al", 0.1014, 0.51, 0.4596], ["O", 0.6251, 0.1448, 0.264], ["O", 0.8997, 0.3296, 0.6258], ["O", 0.4925, 0.5341, 0.6846], ["O", 0.9061, 0.8951, 0.3176], ["O", 0.5375, 0.11, 0.4975], ["Nb", 0.2306, 0.8105, 0.7794], ["O", 0.9276, 0.6643, 0.8969], ["Al", 0.9653, 0.7531, 0.5848], ["O", 0.9448, 0.678, 0.4816], ["O", 0.2149, 0.4542, 0.4434], ["Al", 0.7196, 0.7829, 0.296], ["Nb", 0.8094, 0.287, 0.3809], ["O", 0.2378, 0.4641, 0.8694], ["O", 0.6245, 0.4426, 0.757], ["O", 0.9021, 0.1168, 0.2794], ["Al", 0.5105, 0.9802, 0.7105], ["Al", 0.6332, 0.916, 0.3768], ["Al", 0.7516, 0.5235, 0.2983], ["O", 0.0799, 0.1687, 0.4236], ["O", 0.8072, 0.9061, 0.6928], ["O", 0.9409, 0.4625, 0.7205], ["Al", 0.9602, 0.0652, 0.711], ["O", 0.7039, 0.4666, 0.6528], ["Al", 0.0678, 0.1014, 0.6094], ["Al", 0.9605, 0.7197, 0.8353], ["O", 0.8085, 0.7139, 0.8098], ["Nb", 0.5807, 0.1035, 0.5717], ["O", 0.3022, 0.2784, 0.4994], ["O", 0.025, 0.777, 0.3861], ["Al", 0.5453, 0.6362, 0.563], ["O", 0.2066, 0.2015, 0.8109], ["O", 0.1242, 0.8107, 0.5512], ["O", 0.9865, 0.9328, 0.4844], ["O", 0.7643, 0.2238, 0.5416], ["O", 0.0979, 0.3983, 0.7948], ["O", 0.465, 0.4158, 0.3948], ["Nb", 0.0251, 0.8187, 0.3197], ["Nb", 0.8898, 0.5719, 0.6846], ["Al", 0.2399, 0.3139, 0.4458], ["O", 0.9662, 0.4972, 0.418], ["O", 0.2099, 0.9438, 0.3027], ["Al", 0.6033, 0.5918, 0.3912], ["Nb", 0.4229, 0.6152, 0.7255], ["Al", 0.2373, 0.3676, 0.8158], ["O", 0.6055, 0.2537, 0.4232], ["O", 0.6821, 0.6228, 0.3296], ["O", 0.9355, 0.6445, 0.2909], ["Al", 0.3117, 0.2977, 0.5626], ["O", 0.7957, 0.6164, 0.5674], ["O", 0.3678, 0.1235, 0.3855], ["Al", 0.0525, 0.3947, 0.7315], ["Al", 0.0892, 0.8501, 0.4898], ["O", 0.9551, 0.9058, 0.6009], ["Al", 0.5787, 0.7612, 0.4764], ["O", 0.4078, 0.9249, 0.5609], ["O", 0.4419, 0.7905, 0.6956], ["O", 0.5704, 0.4939, 0.8652], ["O", 0.4928, 0.9251, 0.4129], ["O", 0.4633, 0.2497, 0.3094], ["O", 0.0433, 0.6307, 0.8118], ["O", 0.4137, 0.1665, 0.2104], ["O", 0.5584, 0.248, 0.5953], ["Nb", 0.4326, 0.0429, 0.4359], ["Al", 0.565, 0.4242, 0.6955], ["O", 0.4288, 0.2525, 0.6891], ["O", 0.2447, 0.6681, 0.6101], ["Nb", 0.2839, 0.0865, 0.6718], ["O", 0.3987, 0.494, 0.7853], ["O", 0.7169, 0.9327, 0.4836], ["H", 0.684, 0.661, 0.2193], ["H", 0.6969, 0.1411, 0.2443], ["H", 0.6404, 0.1206, 0.2993], ["H", 0.3541, 0.2032, 0.2007], ["H", 0.9873, 0.5704, 0.9014], ["H", 0.3048, 0.5005, 0.8962], ["H", 0.0526, 0.4725, 0.9239], ["H", 0.8412, 0.6385, 0.9141]]}, "definitions": "The barrier for holes is the channel's valence edge less the insulator's, and that for electrons is the insulator's conduction edge less the channel's. By our own rule, the glass's valence edge passes over one filled level for every 20 anions, which in oxides usually puts it 0.2 to 0.7 eV under the highest, and with nitrogen can put it further. Its conduction edge passes over up to as many empty levels that are spread over fewer than ten atoms.", "run_times": ["r²SCAN and HSE06 on the channel in our DFT code, 2 runs (3 to 12 atoms): 22 to 28 s each on 16 vCPUs (AMD EPYC, Intel Xeon).", "melt, quench and vibrations of the glass with PET-MAD, 6 runs (112 atoms): 2,189 to 4,916 s each on 4 vCPUs (AMD EPYC).", "r²SCAN relaxation of the glass in our DFT code, 6 runs (112 atoms): 214 to 673 s each on 16 vCPUs (AMD EPYC, Intel Xeon).", "levels of the glass in our DFT code, once with HSE06 and twice with dielectric-dependent PBE0, 6 runs (112 atoms): 176 to 560 s each on 16 vCPUs (AMD EPYC, Intel Xeon).", "melt and quench of the film with PET-MAD, 16 runs (135 atoms): 810 to 2,739 s each on 4 vCPUs (AMD EPYC, Intel Xeon).", "relaxation of the sheet on the film with PET-MAD and D3, 16 runs (171 atoms): 274 to 690 s each on 4 vCPUs (AMD EPYC, Intel Xeon).", "r²SCAN+rVV10 relaxation of the stack in our DFT code, 16 runs (171 atoms): 51 to 318 s each on 16 vCPUs (AMD EPYC, Intel Xeon)."]}